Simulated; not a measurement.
{"formula": "C14H10ClP", "space_group": "P2_1", "property": "refractive index and optical absorption", "method": {"name": "r²SCAN+rVV10 by independent particles, moved to HSE06's gap, without excitons, local fields, phonons or spin–orbit coupling", "program": "dft", "known_error": "In our tests on three crystals of molecules or rare-gas atoms the refractive index was 6 to 9% too high, partly because their relaxed cells are denser than the measured ones."}, "notes": ["Local fields, which are strong in a molecule or a molecular ion, would lower the index most along its bonds, and can halve the birefringence.", "The onsets rest on HSE06's gap, which is too narrow in such crystals, and leave out excitons, which lower a real edge and so take back much of that error, or reverse it. In our two tests, that gap lay 0.3 and 0.4 eV above the measured edge of absorption.", "The remaining notes are on the crystal's structure and ground state.", "In a crystal of molecules, the gap in r²SCAN+rVV10 was typically 35 to 45% narrower than by G₀W₀ in our tests."], "values": {"refractive_index_at_long_wavelengths": 1.88, "electronic_permittivity": 3.55, "refractive_index_at_589_nm": 1.94, "refractive_index_at_589_nm_by_polarisation": {"at 44° from c": 1.86, "along b": 1.91, "at 25° from a": 2.04}, "birefringence_at_long_wavelengths": 0.159, "birefringence_at_589_nm": 0.18, "abbe_number": 22, "onset_of_direct_absorption_at_1_per_μm_eV": 4.4, "onset_above_band_gap_eV": 0.1, "onset_of_direct_absorption_at_10_per_μm_eV": 4.95, "direct_absorption_at_589_nm_per_μm": 0, "efficiency_of_an_ideal_solar_cell_0.5_μm_thick_by_direct_absorption_percent": 0.0}, "structure": {"cell": {"a": 8.275, "b": 5.994, "c": 11.56, "beta": 109.14}, "sites": [["C", "2a", 0.045, 0, 0.2788], ["C", "2a", 0.0703, 0.8402, 0.6052], ["C", "2a", 0.0957, 0.3504, 0.3903], ["C", "2a", 0.1193, 0.4885, 0.7149], ["C", "2a", 0.1424, 0.8296, 0.2306], ["C", "2a", 0.1516, 0.1824, 0.33], ["C", "2a", 0.1703, 0.8744, 0.014], ["C", "2a", 0.1768, 0.6617, 0.6581], ["C", "2a", 0.2033, 0.9369, 0.1346], ["C", "2a", 0.2462, 0.9971, 0.9424], ["C", "2a", 0.3084, 0.1203, 0.1841], ["C", "2a", 0.3265, 0.1487, 0.3176], ["C", "2a", 0.351, 0.1783, 0.9914], ["C", "2a", 0.3821, 0.2427, 0.1131], ["H", "2a", 0.0823, 0.6668, 0.2088], ["H", "2a", 0.0896, 0.7316, 0.9761], ["H", "2a", 0.116, 0.9711, 0.5589], ["H", "2a", 0.1799, 0.486, 0.4347], ["H", "2a", 0.2008, 0.3471, 0.7526], ["H", "2a", 0.2245, 0.9468, 0.8484], ["H", "2a", 0.3054, 0.6553, 0.6533], ["H", "2a", 0.4123, 0.27, 0.9363], ["H", "2a", 0.4256, 0.2615, 0.3713], ["H", "2a", 0.4637, 0.3843, 0.1506], ["P", "2a", 0.3341, 0.8525, 0.3759], ["Cl", "2a", 0.4628, 0.2047, 0.6682]], "relaxed_in": "r²SCAN+rVV10", "starting_structure": "a measured one from the Crystallography Open Database"}, "ground_state": {"method": "r²SCAN+rVV10", "program": "dft", "energy_above_hull_meV_per_atom": 185, "magnetic_order": "none"}, "notes_on_the_results": {"notes": ["Every transition is moved up by 0.77 eV, which makes the least direct gap 4.30 eV, as in HSE06. That is also its band gap.", "The transition across r²SCAN+rVV10's least direct gap, at Γ, is forbidden or nearly so: its Kane energy 2|p|²/m is under 0.01 eV. The first transition at that point whose mean Kane energy is 1 eV or more lies 0.74 eV higher.", "The polarisations' onsets lie close together: their spread, from where one reaches 1 per μm to where all do, is 0.03 eV.", "Up to 11 eV, the mean ε₂, smoothed by 0.1 eV, has peaks of 6.9 at 5.3 eV, 5.8 at 6.0 eV and 2.2 at 7.0 eV."]}, "run_times": {"this_property": ["HSE06 single point with band energies (52 atoms, 12 k-points, bands at 8 k-points): 27 s on 16 vCPUs (AMD EPYC).", "r²SCAN+rVV10 single point with independent-particle optics (52 atoms, 36 k-points, 18-point k-mesh for the optics, 207 bands, k·p interpolation between the k-points): 20 s on 16 vCPUs (AMD EPYC).", "r²SCAN+rVV10 single point with independent-particle optics (52 atoms, 36 k-points, 1 k-point for the optics, 80 empty bands): 16 s on 16 vCPUs (AMD EPYC).", "Together these used 17 vCPU-minutes."]}}